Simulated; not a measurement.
{"formula": "Tb4SiBr6", "space_group": "Pbam", "property": "electric field gradients and quadrupole couplings", "method": {"name": "r²SCAN+rVV10", "program": "our DFT code", "known_error": "In our tests on 74 crystals, 83 quadrupole couplings of various elements lay typically 10% from the measured ones, and within 25% four times in five, though small ones can be far off."}, "notes": ["The gradients are for atoms at rest. Vzz is the tensor's principal value of largest size. A coupling is the size of eQVzz/h, for the isotope's tabulated quadrupole moment Q (Stone, IAEA, INDC(NDS)-0833, 2021). A site's number counts its element's sites in the structure's order.", "In our tests on five metals of lanthanides with 4f in the core, each relaxed in both codes, our DFT code's and VASP's gradients at atoms other than the lanthanide and Pt differed by up to a quarter, and small ones and their asymmetries by more.", "Any hyperfine field from the 4f moments of Tb is left out.", "The remaining notes are on the crystal's structure and ground state.", "Tb is calculated as trivalent, with its 4f electrons held in the core, so their moment and levels are left out. Its PAW file is pslibrary's, regenerated with an added f projector that was set by agreement with VASP."], "caution": "Some of these results are doubtful; see the notes after them.", "values": {"sites": {"Tb1": {"Vzz_1e21_V_per_m2": null}, "Tb2": {"Vzz_1e21_V_per_m2": null}, "Si": {"Vzz_1e21_V_per_m2": -0.53, "asymmetry": 0.17}, "Br1": {"Vzz_1e21_V_per_m2": -10.6, "asymmetry": 0.9, "Vzz_axis": "at 79° to its shortest bond (to Tb)", "isotope": "79Br", "quadrupole_coupling_size_MHz": 79.0, "highest_NQR_line_MHz": 44.5}, "Br2": {"Vzz_1e21_V_per_m2": -2.41, "asymmetry": 0.45, "Vzz_axis": "towards a neighbouring Tb", "isotope": "79Br", "quadrupole_coupling_size_MHz": 18.0, "highest_NQR_line_MHz": 9.29}, "Br3": {"Vzz_1e21_V_per_m2": -2.29, "asymmetry": 0.4, "Vzz_axis": "towards a neighbouring Tb", "isotope": "79Br", "quadrupole_coupling_size_MHz": 17.1, "highest_NQR_line_MHz": 8.78}}}, "structure": {"cell": {"a": 13.089, "b": 13.91, "c": 4.022}, "sites": [["Tb", "4g", 0.119, 0.1599, 0], ["Tb", "4h", 0.1197, 0.9211, 0.5], ["Si", "2a", 0, 0, 0], ["Br", "4g", 0.2415, 0.3377, 0], ["Br", "4h", 0, 0.2585, 0.5], ["Br", "4h", 0.2419, 0.5891, 0.5]], "relaxed_in": "r²SCAN+rVV10", "starting_structure": "a measured one from the Crystallography Open Database"}, "ground_state": {"method": "r²SCAN+rVV10", "program": "our DFT code", "energy_above_hull_meV_per_atom": 0, "magnetic_order_without_4f_moments": "none"}, "notes_on_the_results": {"notes": ["In 10²¹ V/m², Vzz comes out as −11.1 (asymmetry 0.00) at Tb1 and +11.8 (asymmetry 0.13) at Tb2. That isn't given as a value, since the 4f electrons are frozen as a round shell, which leaves out their own gradient.", "By Löwdin's projections, Br1's p orbital along the axis of Vzz holds 1.88 electrons, and the two across it 1.77 each on average; Br2's p orbital along the axis of Vzz holds 1.79 electrons, and the two across it 1.77 each on average; Br3's p orbital along the axis of Vzz holds 1.79 electrons, and the two across it 1.77 each on average. These counts move charge from anions to cations, so they compare only between sites with like neighbours, and to about 0.03 electron. In our tests an imbalance of under 0.2 electron followed the gradient poorly.", "At Si, a coarser mesh of k-points may change the gradient by up to a quarter, or by 0.04 × 10²¹ V/m² where it is small.", "Where the asymmetry is near 1, Vzz's sign and axis say little."]}, "run_times": {"this_property": ["Our DFT code, r²SCAN+rVV10 single point with electric field gradients, 2 runs (22 atoms): 36 s (126 k-points) and 37 s (288 k-points) on 16 vCPUs (AMD EPYC).", "Our DFT code, r²SCAN+rVV10 single point (22 atoms, 126 k-points): 54 s on 16 vCPUs (AMD EPYC).", "Together these used 34 vCPU-minutes."]}}